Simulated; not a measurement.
{"material": "amorphous Tm₀.₇Al₀.₃O₀.₉₁N₀.₃₉ on Si", "family": "amorphous insulators on silicon, germanium and other cubic channels", "design": {"channel": "Si", "host": "Tm", "guest": "Al", "share": 0.3, "nitrogen": 0.3}, "what": "one periodic stack of amorphous Tm₀.₇Al₀.₃O₀.₉₁N₀.₃₉ and Si(001), with two interfaces", "formula": "Al16Tm37N25O58Si88", "method": "A stack is periodic, with two abrupt interfaces on Si(001), and has no native oxide, interlayer, hydrogen or fixed charge. The insulator has just enough extra anions to take the electrons of the faces' cut bonds. The insulator was melted and quenched between the faces by the learned potential PET-MAD, with every mass set to 25 u, under restraints that keep the channel whole, its back bonds free of anions, the anions apart and the film unpolarised. Then r²SCAN relaxed it for up to about eight steps at one k-point, with the channel's inner planes held, and lined up the two sides by the potentials at their atoms. The insulator's edges are medians over 6 cells of the glass alone, which PET-MAD quenched and r²SCAN relaxed. They are from PBE0 with 1/ε∞ of exact exchange, in one snapshot of PET-MAD's zero-point and 300 K vibrations. The channel's edges are HSE06's at r²SCAN's lattice, with the valence edge raised as spin–orbit coupling raises r²SCAN's. The code is our DFT code, but for the channel's lattice and spin–orbit shift and the glass's ε∞, which are VASP's.", "check_against_measurements": {"summary": "This method failed its check, against internal photoemission from one group on 12 channels and photoemission from seven groups on silicon. Between channels, a change in the insulator's conduction edge over the channel's valence edge was 0.68 eV off (root mean square), where 0.5 was allowed and predicting no change gives 0.70. A change of insulator was 0.69 eV off for electrons, against 0.64, and 0.87 for holes, against 0.92. Without silica, both were about twice as far off as predicting no change. Against internal photoemission, the conduction edges of insulators other than silica lay 0.5 eV too low on silicon, on average, and 0.5 eV too high on germanium. Barriers for holes were 0.7 eV too high on average, and Al₂O₃'s and HfO₂'s on silicon 0.9 to 2.3 eV too high. Nine of the alloy channels weren't compared, SiGe among them. The channel's gap, which the barrier for electrons subtracts, is unchecked, as are the density, the permittivity and the bonds.", "properties": {}}, "known_limit": "Where our DFT code holds a lanthanide's 4f shell in the core, it uses pslibrary's PAW files with an added f projector. That projector was set by agreement with VASP, so a repeat in VASP isn't wholly independent.", "caveats": ["The potential feels no long-range field, and it sets where the ions near the interface end up, and so the interface's dipole. Melting eight pairs again in r²SCAN moved their mean barriers by up to 0.7 eV, and the standard errors leave that out.", "A stack has a gap if r²SCAN gives it over 0.3 eV at its one k-point. The others are averaged in, and the mean is unsound if they are the majority.", "The learned potential treated Tm as Lu. DFT has Tm with its 4f shell in the core, so the edges leave out any 4f levels.", "By our own rule, a cell is partly crystallised if its cations' strongest Bragg peak is over half a perfect crystal's. Glassy ones have 0.15 to 0.4 of it, and some lie between.", "The hybrid's gaps of these glasses can miss those of real films by about 2 eV either way. Silica's is 9.9 eV against a measured 8.9 (Afanas'ev and Stesmans, 2000)."], "this_stack": {"electron_barrier_ev": 2.199, "hole_barrier_ev": 0.884, "r2scan_gap_at_one_k_point_ev": 0.031}, "mean_of_all_stacks": {"electron_barrier_ev": 1.471, "hole_barrier_ev": 1.612, "percent_with_a_gap": 70.0}, "partly_crystallised": false, "strongest_bragg_peak_of_the_cations": 0.18, "mean_atom_of_the_channel_faces": {"bonds_to_insulator_anions": 1.688, "bonds_to_insulator_cations": 0.0, "bonds_along_the_face": 0.25, "share_with_under_four_bonds": 0.062}, "largest_force_left_ev_angstrom": 0.102, "quench_ps": 14.1, "structure_from_learned_potential": {"lattice_angstrom": [[10.88, 0.0, 0.0], [0.0, 10.88, 0.0], [0.0, 0.0, 31.262]], "sites_fractional": [["Si", 0.0326, 0.041, 0.4431], ["Si", 0.2179, 0.2509, 0.4257], ["Si", 0.0131, 0.5455, 0.4367], ["Si", 0.227, 0.7359, 0.4367], ["Si", 0.501, 0.0348, 0.4356], ["Si", 0.7275, 0.2291, 0.4422], ["Si", 0.5647, 0.5573, 0.4354], ["Si", 0.729, 0.7213, 0.4357], ["Si", 0.108, 0.3953, 0.3887], ["Si", 0.3709, 0.1392, 0.3873], ["Si", 0.1245, 0.886, 0.395], ["Si", 0.3784, 0.6246, 0.3952], ["Si", 0.6348, 0.3817, 0.3948], ["Si", 0.8768, 0.128, 0.3963], ["Si", 0.6189, 0.8788, 0.3968], ["Si", 0.8748, 0.6364, 0.3881], ["Si", 0.9938, 0.2523, 0.3487], ["Si", 0.2512, 0.0011, 0.3482], ["Si", 0.005, 0.7598, 0.3481], ["Si", 0.2545, 0.503, 0.3485], ["Si", 0.5072, 0.2603, 0.3482], ["Si", 0.7513, 1.0, 0.3514], ["Si", 0.4988, 0.7538, 0.3501], ["Si", 0.7548, 0.5003, 0.3477], ["Si", 0.125, 0.125, 0.3045], ["Si", 0.375, 0.375, 0.3045], ["Si", 0.125, 0.625, 0.3045], ["Si", 0.375, 0.875, 0.3045], ["Si", 0.625, 0.125, 0.3045], ["Si", 0.875, 0.375, 0.3045], ["Si", 0.625, 0.625, 0.3045], ["Si", 0.875, 0.875, 0.3045], ["Si", 0.0, 0.0, 0.261], ["Si", 0.25, 0.25, 0.261], ["Si", 0.0, 0.5, 0.261], ["Si", 0.25, 0.75, 0.261], ["Si", 0.5, 0.0, 0.261], ["Si", 0.75, 0.25, 0.261], ["Si", 0.5, 0.5, 0.261], ["Si", 0.75, 0.75, 0.261], ["Si", 0.125, 0.375, 0.2175], ["Si", 0.375, 0.125, 0.2175], ["Si", 0.125, 0.875, 0.2175], ["Si", 0.375, 0.625, 0.2175], ["Si", 0.625, 0.375, 0.2175], ["Si", 0.875, 0.125, 0.2175], ["Si", 0.625, 0.875, 0.2175], ["Si", 0.875, 0.625, 0.2175], ["Si", 0.0, 0.25, 0.174], ["Si", 0.25, 0.0, 0.174], ["Si", 0.0, 0.75, 0.174], ["Si", 0.25, 0.5, 0.174], ["Si", 0.5, 0.25, 0.174], ["Si", 0.75, 0.0, 0.174], ["Si", 0.5, 0.75, 0.174], ["Si", 0.75, 0.5, 0.174], ["Si", 0.125, 0.125, 0.1305], ["Si", 0.375, 0.375, 0.1305], ["Si", 0.125, 0.625, 0.1305], ["Si", 0.375, 0.875, 0.1305], ["Si", 0.625, 0.125, 0.1305], ["Si", 0.875, 0.375, 0.1305], ["Si", 0.625, 0.625, 0.1305], ["Si", 0.875, 0.875, 0.1305], ["Si", 0.0069, 0.997, 0.0874], ["Si", 0.2507, 0.245, 0.0861], ["Si", 0.0004, 0.5026, 0.0856], ["Si", 0.2484, 0.7477, 0.0853], ["Si", 0.5013, 0.0008, 0.0841], ["Si", 0.7433, 0.2504, 0.0874], ["Si", 0.503, 0.4984, 0.0869], ["Si", 0.7503, 0.7459, 0.0863], ["Si", 0.1273, 0.3733, 0.044], ["Si", 0.3719, 0.1231, 0.0389], ["Si", 0.1227, 0.8711, 0.0395], ["Si", 0.3728, 0.6142, 0.0433], ["Si", 0.6188, 0.3714, 0.0413], ["Si", 0.8724, 0.1204, 0.0483], ["Si", 0.6306, 0.8702, 0.041], ["Si", 0.871, 0.6228, 0.0401], ["Si", 0.9789, 0.262, 0.0058], ["Si", 0.2718, 0.9699, 0.9941], ["Si", 0.9531, 0.7883, 0.9993], ["Si", 0.2644, 0.4754, 0.9968], ["Si", 0.4701, 0.2736, 0.9946], ["Si", 0.8039, 0.9561, 0.0049], ["Si", 0.4881, 0.7504, 0.0011], ["Si", 0.7685, 0.4693, 0.997], ["Tm", 0.6743, 0.625, 0.5299], ["Tm", 0.4235, 0.7171, 0.723], ["Al", 0.92, 0.1109, 0.9322], ["O", 0.2919, 0.7279, 0.8024], ["Tm", 0.905, 0.3031, 0.6798], ["O", 0.4207, 0.5037, 0.7938], ["O", 0.1709, 0.843, 0.5334], ["O", 0.9254, 0.8861, 0.6596], ["O", 0.9559, 0.1033, 0.7067], ["O", 0.6807, 0.2535, 0.8561], ["N", 0.9949, 0.2974, 0.8235], ["O", 0.9654, 0.9912, 0.4872], ["O", 0.1862, 0.0575, 0.6505], ["Al", 0.0721, 0.4482, 0.8424], ["Al", 0.7263, 0.793, 0.7608], ["Al", 0.3068, 0.9805, 0.769], ["Tm", 0.5562, 0.3618, 0.8229], ["O", 0.8811, 0.9102, 0.5707], ["O", 0.2905, 0.3316, 0.4621], ["O", 0.0266, 0.1747, 0.9675], ["Tm", 0.8423, 0.6324, 0.8382], ["N", 0.9637, 0.0234, 0.8858], ["Tm", 0.5234, 0.0647, 0.6128], ["N", 0.2243, 0.5036, 0.8627], ["Tm", 0.7759, 0.399, 0.8944], ["O", 0.7929, 0.6738, 0.7284], ["O", 0.8761, 0.4099, 0.7382], ["N", 0.7886, 0.7341, 0.4851], ["Tm", 0.7338, 0.7973, 0.6714], ["N", 0.6834, 0.0877, 0.5608], ["O", 0.7178, 0.6917, 0.888], ["O", 0.1162, 0.8103, 0.6211], ["O", 0.7174, 0.5032, 0.9501], ["O", 0.6167, 0.7923, 0.5595], ["Al", 0.5795, 0.6207, 0.9039], ["Tm", 0.2132, 0.4885, 0.6733], ["Tm", 0.4611, 0.7374, 0.6031], ["N", 0.1498, 0.137, 0.4537], ["O", 0.6109, 0.1317, 0.4467], ["Tm", 0.3903, 0.4147, 0.5939], ["N", 0.4219, 0.2362, 0.8601], ["Tm", 0.1068, 0.938, 0.6932], ["Tm", 0.388, 0.827, 0.9162], ["O", 0.1911, 0.5518, 0.9609], ["O", 0.7472, 0.9317, 0.7283], ["N", 0.4334, 0.3212, 0.533], ["O", 0.1914, 0.1433, 0.5573], ["O", 0.2657, 0.3192, 0.6347], ["Tm", 0.1034, 0.2951, 0.5884], ["N", 0.4552, 0.9719, 0.8793], ["N", 0.1889, 0.61, 0.7248], ["O", 0.6765, 0.9428, 0.6287], ["O", 0.8317, 0.2276, 0.9118], ["Al", 0.3841, 0.0804, 0.8398], ["Tm", 0.8397, 0.0587, 0.6444], ["O", 0.9282, 0.4836, 0.4723], ["N", 0.0156, 0.4665, 0.6569], ["O", 0.9621, 0.0135, 0.7893], ["O", 0.3629, 0.6672, 0.5408], ["O", 0.9851, 0.6756, 0.5652], ["O", 0.5438, 0.4673, 0.8879], ["O", 0.2193, 0.7737, 0.8969], ["N", 0.2262, 0.0278, 0.8241], ["N", 0.3919, 0.9307, 0.5822], ["Tm", 0.1999, 0.9706, 0.5904], ["O", 0.9553, 0.5084, 0.8816], ["N", 0.2767, 0.8609, 0.7284], ["O", 0.5485, 0.5474, 0.6], ["O", 0.7599, 0.1422, 0.7771], ["Tm", 0.183, 0.6533, 0.5749], ["Tm", 0.5908, 0.3016, 0.6743], ["Tm", 0.977, 0.7896, 0.5083], ["Tm", 0.8854, 0.1246, 0.5391], ["O", 0.9671, 0.7663, 0.9474], ["O", 0.732, 0.1798, 0.6839], ["Tm", 0.8361, 0.1349, 0.8435], ["Tm", 0.3632, 0.3855, 0.9008], ["Tm", 0.5878, 0.1153, 0.7454], ["N", 0.794, 0.8148, 0.8115], ["O", 0.2177, 0.4596, 0.5567], ["N", 0.1093, 0.6526, 0.4596], ["N", 0.3636, 0.3732, 0.9736], ["Al", 0.7117, 0.9207, 0.5712], ["O", 0.7772, 0.4575, 0.5513], ["O", 0.3084, 0.5996, 0.626], ["N", 0.545, 0.5364, 0.4878], ["O", 0.032, 0.7859, 0.7609], ["O", 0.9873, 0.2971, 0.5337], ["N", 0.5555, 0.3191, 0.7496], ["O", 0.4631, 0.691, 0.8674], ["Al", 0.5827, 0.5637, 0.6558], ["O", 0.4806, 0.5087, 0.7003], ["O", 0.2104, 0.0938, 0.7393], ["Al", 0.8745, 0.3863, 0.5107], ["Tm", 0.2923, 0.1842, 0.6857], ["O", 0.4223, 0.0114, 0.4798], ["Al", 0.3416, 0.6052, 0.8328], ["O", 0.5435, 0.2068, 0.9569], ["Al", 0.8896, 0.3977, 0.7942], ["O", 0.5212, 0.7006, 0.9522], ["Tm", 0.3527, 0.4824, 0.5011], ["N", 0.5483, 0.7259, 0.6669], ["Al", 0.8544, 0.0486, 0.7465], ["Tm", 0.9905, 0.5903, 0.7297], ["O", 0.9978, 0.7826, 0.8558], ["Tm", 0.5662, 0.8715, 0.8313], ["O", 0.7032, 0.9929, 0.8666], ["Al", 0.9531, 0.7949, 0.609], ["O", 0.4782, 0.1249, 0.6811], ["Tm", 0.1436, 0.9479, 0.8829], ["N", 0.4653, 0.0184, 0.7886], ["N", 0.7722, 0.2627, 0.492], ["O", 0.9936, 0.5348, 0.7982], ["Tm", 0.5783, 0.1285, 0.8974], ["O", 0.5374, 0.2708, 0.6105], ["O", 0.8046, 0.9998, 0.9541], ["Tm", 0.8367, 0.8682, 0.8962], ["N", 0.7182, 0.4597, 0.6664], ["Tm", 0.6253, 0.2827, 0.5457], ["Tm", 0.3136, 0.1765, 0.5076], ["Tm", 0.693, 0.4954, 0.7417], ["Al", 0.192, 0.7426, 0.7596], ["Tm", 0.1065, 0.1508, 0.7927], ["N", 0.7428, 0.4707, 0.8125], ["O", 0.2375, 0.9887, 0.9446], ["Tm", 0.8568, 0.5147, 0.6149], ["Tm", 0.3582, 0.8487, 0.517], ["O", 0.8215, 0.6988, 0.623], ["N", 0.9324, 0.2061, 0.6139], ["O", 0.8812, 0.3688, 0.9893], ["O", 0.5708, 0.7549, 0.7668], ["Tm", 0.0966, 0.6359, 0.9106], ["Al", 0.9565, 0.8543, 0.8057], ["O", 0.2841, 0.352, 0.7222], ["O", 0.3852, 0.8609, 0.988], ["Al", 0.4145, 0.4181, 0.7448]]}, "structure_after_r2scan": {"lattice_angstrom": [[10.88, 0.0, 0.0], [0.0, 10.88, 0.0], [0.0, 0.0, 31.262]], "sites_fractional": [["Si", 0.0288, 0.0437, 0.4442], ["Si", 0.2189, 0.2501, 0.426], ["Si", 0.0085, 0.5376, 0.4354], ["Si", 0.2095, 0.7221, 0.4257], ["Si", 0.5012, 0.0326, 0.4352], ["Si", 0.7264, 0.2266, 0.4434], ["Si", 0.5713, 0.5585, 0.437], ["Si", 0.7318, 0.7209, 0.4381], ["Si", 0.1065, 0.392, 0.3881], ["Si", 0.3713, 0.1384, 0.3871], ["Si", 0.1201, 0.8929, 0.3938], ["Si", 0.3832, 0.6221, 0.3945], ["Si", 0.6351, 0.3799, 0.3945], ["Si", 0.8743, 0.128, 0.3957], ["Si", 0.6201, 0.8765, 0.3969], ["Si", 0.8721, 0.6365, 0.388], ["Si", 0.9932, 0.25, 0.3485], ["Si", 0.2521, 0.0021, 0.3477], ["Si", 0.004, 0.7577, 0.3483], ["Si", 0.2516, 0.5023, 0.3489], ["Si", 0.5071, 0.2597, 0.3485], ["Si", 0.75, 0.9991, 0.3516], ["Si", 0.5001, 0.7536, 0.3497], ["Si", 0.7539, 0.4998, 0.3477], ["Si", 0.125, 0.125, 0.3045], ["Si", 0.375, 0.375, 0.3045], ["Si", 0.125, 0.625, 0.3045], ["Si", 0.375, 0.875, 0.3045], ["Si", 0.625, 0.125, 0.3045], ["Si", 0.875, 0.375, 0.3045], ["Si", 0.625, 0.625, 0.3045], ["Si", 0.875, 0.875, 0.3045], ["Si", 0.0, 0.0, 0.261], ["Si", 0.25, 0.25, 0.261], ["Si", 0.0, 0.5, 0.261], ["Si", 0.25, 0.75, 0.261], ["Si", 0.5, 0.0, 0.261], ["Si", 0.75, 0.25, 0.261], ["Si", 0.5, 0.5, 0.261], ["Si", 0.75, 0.75, 0.261], ["Si", 0.125, 0.375, 0.2175], ["Si", 0.375, 0.125, 0.2175], ["Si", 0.125, 0.875, 0.2175], ["Si", 0.375, 0.625, 0.2175], ["Si", 0.625, 0.375, 0.2175], ["Si", 0.875, 0.125, 0.2175], ["Si", 0.625, 0.875, 0.2175], ["Si", 0.875, 0.625, 0.2175], ["Si", 0.0, 0.25, 0.174], ["Si", 0.25, 0.0, 0.174], ["Si", 0.0, 0.75, 0.174], ["Si", 0.25, 0.5, 0.174], ["Si", 0.5, 0.25, 0.174], ["Si", 0.75, 0.0, 0.174], ["Si", 0.5, 0.75, 0.174], ["Si", 0.75, 0.5, 0.174], ["Si", 0.125, 0.125, 0.1305], ["Si", 0.375, 0.375, 0.1305], ["Si", 0.125, 0.625, 0.1305], ["Si", 0.375, 0.875, 0.1305], ["Si", 0.625, 0.125, 0.1305], ["Si", 0.875, 0.375, 0.1305], ["Si", 0.625, 0.625, 0.1305], ["Si", 0.875, 0.875, 0.1305], ["Si", 0.0091, 0.9954, 0.0878], ["Si", 0.2537, 0.2435, 0.0867], ["Si", 0.002, 0.5005, 0.0862], ["Si", 0.2499, 0.7464, 0.0857], ["Si", 0.504, 0.9977, 0.0847], ["Si", 0.7464, 0.2478, 0.0881], ["Si", 0.5041, 0.496, 0.0874], ["Si", 0.7521, 0.7439, 0.0868], ["Si", 0.1293, 0.3708, 0.0453], ["Si", 0.3737, 0.1186, 0.0406], ["Si", 0.1246, 0.8691, 0.0401], ["Si", 0.3743, 0.6124, 0.0444], ["Si", 0.6224, 0.3686, 0.043], ["Si", 0.8742, 0.1178, 0.0493], ["Si", 0.6341, 0.869, 0.0415], ["Si", 0.8727, 0.6198, 0.0412], ["Si", 0.9824, 0.2587, 0.0072], ["Si", 0.2757, 0.9658, 0.9953], ["Si", 0.9558, 0.7838, 0.0007], ["Si", 0.2691, 0.4706, 0.9982], ["Si", 0.4768, 0.2677, 0.9969], ["Si", 0.8085, 0.9526, 0.0061], ["Si", 0.4917, 0.747, 0.0028], ["Si", 0.7712, 0.4653, 0.9984], ["Tm", 0.6695, 0.6227, 0.5352], ["Tm", 0.4266, 0.7003, 0.7295], ["Al", 0.9281, 0.1067, 0.9332], ["O", 0.2962, 0.722, 0.8035], ["Tm", 0.9024, 0.298, 0.6814], ["O", 0.428, 0.5063, 0.7909], ["O", 0.187, 0.8348, 0.5308], ["O", 0.9283, 0.8742, 0.6594], ["O", 0.9577, 0.0948, 0.7073], ["O", 0.6844, 0.2488, 0.8581], ["N", 0.9967, 0.2918, 0.8244], ["O", 0.9654, 0.9917, 0.4879], ["O", 0.1851, 0.0509, 0.6497], ["Al", 0.0752, 0.4414, 0.8426], ["Al", 0.7327, 0.7883, 0.7626], ["Al", 0.3115, 0.9722, 0.7692], ["Tm", 0.5573, 0.3545, 0.8246], ["O", 0.8813, 0.9026, 0.5696], ["O", 0.2902, 0.3301, 0.4622], ["O", 0.0327, 0.1716, 0.9694], ["Tm", 0.8458, 0.6277, 0.8393], ["N", 0.9702, 0.0185, 0.8869], ["Tm", 0.5279, 0.062, 0.615], ["N", 0.2284, 0.4969, 0.8622], ["Tm", 0.7816, 0.3937, 0.8954], ["O", 0.7992, 0.6694, 0.7302], ["O", 0.8764, 0.4062, 0.7394], ["N", 0.7883, 0.7315, 0.4876], ["Tm", 0.7389, 0.7879, 0.6726], ["N", 0.6869, 0.0854, 0.5625], ["O", 0.7196, 0.6841, 0.8892], ["O", 0.1171, 0.8029, 0.6192], ["O", 0.7192, 0.4971, 0.9517], ["O", 0.6027, 0.8004, 0.5561], ["Al", 0.5807, 0.6142, 0.9053], ["Tm", 0.2181, 0.4819, 0.6743], ["Tm", 0.4586, 0.7333, 0.6099], ["N", 0.1474, 0.1372, 0.4527], ["O", 0.6107, 0.1295, 0.4464], ["Tm", 0.3935, 0.4138, 0.595], ["N", 0.4239, 0.2288, 0.862], ["Tm", 0.1101, 0.9299, 0.6934], ["Tm", 0.3923, 0.8225, 0.9179], ["O", 0.1973, 0.5407, 0.9607], ["O", 0.7515, 0.925, 0.7292], ["N", 0.4359, 0.3166, 0.5329], ["O", 0.189, 0.1402, 0.5562], ["O", 0.2688, 0.3151, 0.6351], ["Tm", 0.1059, 0.292, 0.5897], ["N", 0.4582, 0.9669, 0.8803], ["N", 0.1938, 0.6048, 0.7269], ["O", 0.6768, 0.9312, 0.6286], ["O", 0.8408, 0.2242, 0.9133], ["Al", 0.3885, 0.0728, 0.8401], ["Tm", 0.842, 0.0508, 0.6457], ["O", 0.9252, 0.4802, 0.4718], ["N", 0.0179, 0.46, 0.6582], ["O", 0.9667, 0.0088, 0.7905], ["O", 0.3721, 0.6598, 0.5425], ["O", 0.9881, 0.6723, 0.564], ["O", 0.5395, 0.4614, 0.8899], ["O", 0.224, 0.7673, 0.8989], ["N", 0.2314, 0.0231, 0.8231], ["N", 0.3926, 0.9291, 0.5861], ["Tm", 0.1971, 0.9658, 0.5889], ["O", 0.9604, 0.5031, 0.8823], ["N", 0.2817, 0.8489, 0.729], ["O", 0.5554, 0.5501, 0.6003], ["O", 0.7646, 0.1369, 0.7778], ["Tm", 0.1877, 0.6511, 0.5738], ["Tm", 0.5908, 0.2974, 0.6759], ["Tm", 0.9771, 0.7928, 0.5101], ["Tm", 0.8883, 0.1249, 0.5422], ["O", 0.9696, 0.7583, 0.9492], ["O", 0.7333, 0.1735, 0.6841], ["Tm", 0.8416, 0.1312, 0.8445], ["Tm", 0.3607, 0.3777, 0.9023], ["Tm", 0.5919, 0.1065, 0.7458], ["N", 0.7989, 0.8135, 0.8135], ["O", 0.2216, 0.4559, 0.5568], ["N", 0.1071, 0.6471, 0.4552], ["N", 0.3702, 0.3673, 0.9777], ["Al", 0.7101, 0.918, 0.5709], ["O", 0.7746, 0.4522, 0.5515], ["O", 0.3106, 0.5969, 0.6264], ["N", 0.5493, 0.5369, 0.4888], ["O", 0.0352, 0.7812, 0.7618], ["O", 0.9863, 0.3013, 0.5356], ["N", 0.5568, 0.3113, 0.7514], ["O", 0.4663, 0.6857, 0.8688], ["Al", 0.5877, 0.5544, 0.6569], ["O", 0.4763, 0.4884, 0.6969], ["O", 0.2126, 0.0791, 0.7377], ["Al", 0.8728, 0.3846, 0.5111], ["Tm", 0.2931, 0.1766, 0.6854], ["O", 0.4233, 0.005, 0.4791], ["Al", 0.347, 0.5994, 0.8336], ["O", 0.5516, 0.1974, 0.9606], ["Al", 0.8921, 0.3923, 0.7951], ["O", 0.5255, 0.6953, 0.9544], ["Tm", 0.3554, 0.4778, 0.5019], ["N", 0.5523, 0.7133, 0.6717], ["Al", 0.8586, 0.0418, 0.748], ["Tm", 0.9907, 0.5829, 0.7306], ["O", 0.0049, 0.7787, 0.8568], ["Tm", 0.5736, 0.8648, 0.8332], ["O", 0.7081, 0.9884, 0.8692], ["Al", 0.9536, 0.7868, 0.6086], ["O", 0.4804, 0.118, 0.6822], ["Tm", 0.1502, 0.9416, 0.8823], ["N", 0.47, 0.0085, 0.7894], ["N", 0.7738, 0.2591, 0.4923], ["O", 0.9972, 0.5288, 0.7988], ["Tm", 0.5819, 0.1227, 0.8992], ["O", 0.5367, 0.2685, 0.6113], ["O", 0.8127, 0.9958, 0.9556], ["Tm", 0.842, 0.8639, 0.8971], ["N", 0.7233, 0.4535, 0.6674], ["Tm", 0.6282, 0.281, 0.5478], ["Tm", 0.3149, 0.1728, 0.5078], ["Tm", 0.6926, 0.4941, 0.7445], ["Al", 0.1934, 0.7379, 0.7619], ["Tm", 0.1115, 0.1467, 0.7911], ["N", 0.7465, 0.465, 0.8139], ["O", 0.2426, 0.9833, 0.9457], ["Tm", 0.8599, 0.5065, 0.615], ["Tm", 0.3912, 0.846, 0.5233], ["O", 0.818, 0.692, 0.6204], ["N", 0.9332, 0.1992, 0.6138], ["O", 0.8846, 0.366, 0.9916], ["O", 0.5799, 0.7422, 0.7703], ["Tm", 0.101, 0.6302, 0.9107], ["Al", 0.9617, 0.8502, 0.8068], ["O", 0.2813, 0.3422, 0.7247], ["O", 0.3893, 0.8579, 0.9904], ["Al", 0.4163, 0.4061, 0.745]]}, "definitions": "The barrier for holes is the channel's valence edge less the insulator's, and that for electrons is the insulator's conduction edge less the channel's. By our own rule, the glass's valence edge passes over one filled level for every 20 anions, which in oxides usually puts it 0.2 to 0.7 eV under the highest, and with nitrogen can put it further. Its conduction edge passes over up to as many empty levels that are spread over fewer than ten atoms.", "run_times": ["r²SCAN and HSE06 on the channel's crystal in our DFT code (8 atoms): 26 s on 16 vCPUs (Intel Xeon).", "melt, quench and vibrations of the glass with PET-MAD, 6 runs (106 atoms): 1,789 to 2,173 s each on 4 vCPUs (AMD EPYC).", "r²SCAN relaxation of the glass in our DFT code, 6 runs (106 atoms): 152 to 330 s each on 16 vCPUs (AMD EPYC, Intel Xeon).", "levels of the glass in our DFT code, once with HSE06 and twice with dielectric-dependent PBE0, 6 runs (106 atoms): 190 to 588 s each on 16 vCPUs (AMD EPYC, Intel Xeon).", "melt and quench of the insulator on the channel with PET-MAD, 10 runs (224 atoms): 635 to 2,392 s each on 16 vCPUs (AMD EPYC, Intel Xeon).", "r²SCAN relaxation of the stack in our DFT code, 10 runs (224 atoms): 173 to 443 s each on 16 vCPUs (AMD EPYC, Intel Xeon)."]}